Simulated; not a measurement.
{"formula": "TlMnRuO6", "space_group": "P312", "property": "magnetocrystalline anisotropy and orbital moments", "method": {"name": "r²SCAN with spin–orbit coupling, in the projected form, by second variation, without the spins' canting", "program": "dft", "known_error": "On insulators with first-row d³ or high-spin d⁵ ions in our tests, it missed the measured anisotropy by up to 0.35 meV per magnetic atom. On eight of those in the DFT code, second variation missed by up to 0.13 meV, which was half of that crystal's measured value, and gave the wrong sign for one with a tiny anisotropy. r²SCAN has no unique form for spins that can tilt. On 60 random magnets with small cells, in the DFT code but with older PAW data and coarser k-meshes, the spin–orbit part in its multicollinear form, which we trust less, differed from the projected form's by a median of 21%, and had the other sign for 6."}, "notes": ["With so heavy an element, second variation can be a third off a self-consistent result.", "With 4d and 5d ions we have set three insulators against measurements, whose sizes are uncertain by a factor of two or three. For SrRu₂O₆ and NaOsO₃ r²SCAN gave the measured easy axis, but a smaller size, by up to about five times, or fifteen with canting left out. For (NH₄)₂ReF₆, with rubidium standing in for its ammonium, it gave about twice the size that a powder's susceptibility suggests, and the other sign.", "The anisotropy is for 0 K, and includes the dipolar energy. We haven't tested the orbital moments against measurements.", "The remaining notes are on the crystal's structure and ground state.", "The magnetic orders were compared without spin–orbit coupling, which is strong on Ru, and can change which is lowest.", "r²SCAN can choose the wrong magnetic order, or give one to a crystal that really has none."], "caution": "The crystal's structure or ground state is in some doubt; see the notes after the results.", "structure": {"cell": {"a": 5.04, "c": 4.729}, "sites": [["Tl", "1a", 0, 0, 0], ["Mn", "1d", "1/3", "2/3", 0.5], ["Ru", "1f", "2/3", "1/3", 0.5], ["O", "6l", 0.0074, 0.3721, 0.2786]], "relaxed_in": "r²SCAN", "starting_structure": "a calculated one from the Alexandria database"}, "values": {"anisotropy_constant_MJ_per_m3": 1.52, "anisotropy_energy_meV_per_magnetic_atom": 0.49, "easy_axis": "[0 0.12 1]", "hard_axis": "[210]", "direction_is_clear_of_the_known_error": true, "orbital_moments_μB": {"spins along [0 0.12 1]": {"Mn": -0.018, "Ru": -0.018, "O": 0.004}, "spins along [0 1 −0.13]": {"Mn": -0.017, "Ru": -0.012, "O": 0.003}}}, "ground_state": {"method": "r²SCAN", "program": "dft", "energy_above_hull_meV_per_atom": 0, "magnetic_order": "antiferromagnetic"}, "notes_on_the_results": {"notes": ["In the calculated order, spins are opposed in 1/3 of the Mn–Ru pairs at 2.91 Å. The real crystal's pattern can be another.", "Spin–orbit coupling is added to the collinear state by second variation. In r²SCAN the spin moments within atomic spheres are Mn ±2.44, Ru ±1.45, O ±0.10 μB. The magnetic atoms are taken to be those of Mn and Ru. Without spin–orbit coupling, and on a rough k-mesh, the gap is about 1.0 eV.", "The easiest direction is [0 0.12 1]. Spins along [0 1 −0.13] cost 0.49 meV per magnetic atom more, and along [210], the hardest, 0.56. The barrier between the first two is K = 1.52 MJ/m³. The order has less symmetry than the crystal, and this is for the domain whose spins are reversed by the shortest step along [110] and kept by that along b.", "In meV per magnetic atom, the energy along [0 1 −0.13] less that along [0 0.12 1] is made of +0.53 from spin–orbit coupling in second variation and −0.04 from the dipolar fields between the atoms (without a sample's shape). Half the change in each element's spin–orbit energy is Tl −0.07, Mn +0.05, Ru +0.53, O +0.02. That splits what two elements cause together equally between them, and would add up to the first part if second order were exact.", "Orbital moments are means over a site's atoms, projected on orthogonalised (Löwdin) atomic orbitals, in second variation, and positive where parallel to the atom's spin.", "The dipolar part is summed over the spin density of the run without spin–orbit coupling. It leaves out each atom's field on itself, taking an atom to be all the points that lie nearest to it.", "In its projected form, r²SCAN sees the spin density only along the direction that is being tested, so a tilt of the spins away from that direction has no exchange field. Symmetry lets the spins cant when they lie along some of these directions. The projected form leaves out the energy of that canting, which can exceed the whole anisotropy, and reverse its sign. Second variation in the multicollinear form, which includes canting but can also give an ion a false anisotropy, above all one of spin ½, would make the whole energy along [0 1 −0.13] less that along [0 0.12 1] +0.50 meV per magnetic atom, in place of +0.49.", "The finest k-mesh has 648 points, with a smearing of 0.05 eV. The directions are compared by their free energies at that smearing. The PAW data and the cutoff, of 594 eV, are the defaults of the DFT code.", "The remaining notes are on the crystal's structure and ground state.", "In its magnetic order, a distortion shifts atoms by up to 0.01 Å, which is averaged out in the structure that is given.", "Without a U, the gap in r²SCAN of a compound with moments on an open d shell can be several times too narrow."]}, "run_times": {"this_property": ["r²SCAN single point (18 atoms, 81 k-points, spin-polarised): 20 s on 4 vCPUs (Intel Xeon).", "NumPy and SciPy, dipolar sum over the spin density: 7 s on 4 vCPUs (Intel Xeon).", "r²SCAN single point with force-theorem magnetic anisotropy, continued from the converged state, 2 runs (18 atoms, 81 k-points, 648-point k-mesh for the non-self-consistent bands, spin-polarised): 4.3 to 5.9 min each on 4 vCPUs (Intel Xeon).", "Together these used 42 vCPU-minutes."]}}